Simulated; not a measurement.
{"title": "HBr turning OH into H₂O, on bare bixbyite Y₂O₃(111) (after 1 HBr)", "sort": "an anion's removal by an acid", "process": "chemical etching, by neutral molecules or atoms in a vacuum, with no ions, light or solvent", "equation": "*Y + *OH + HBr(g) → *Y–Br + H₂O(g)", "notation": "A star marks an atom that is bound to the rest of the solid, a dot a dangling bond, and (g) one molecule or atom in the gas. A cation is written with every halogen that touches it, shared ones included, and without its other anions, so that isn't its valence.", "surface": "bare bixbyite Y₂O₃(111). The surface had already been through *Y + *O + HBr(g) → *Y–Br + *O–H. Each earlier step gave the lowest such product that a search found, whatever its barrier.", "molecules": ["HBr, hydrogen bromide"], "series": [{"series": "A molecule parts over two of the surface's atoms (the etchant: HBr; the proton's relay: none; the earlier steps: 1 × HBr on one anion; the atoms to which its halves are drawn: a cation and OH)", "what_changes": "the surface and its site", "here": "bare bixbyite Y₂O₃(111); Y and OH"}, {"series": "A molecule parts over two of the surface's atoms (the etchant: HX; the proton's relay: none; the surface: bare bixbyite Y₂O₃(111); the earlier steps: 1 × HX on one O; the atoms to which its halves are drawn: Y and OH)", "what_changes": "the halogen X", "here": "Br"}], "method": {"slab": "The slab was cut from the bulk crystal, with 3 trilayers, of which the lowest is held. Its back is bare and relaxed. For this record DFT relaxed all but the 40 held atoms of the slab's 122 (Y₄₈HO₇₂Br), in a periodic cell of 14.97 by 14.97 Å at 120° (1.94 nm²) that is 25 Å high. The cell's sides and the held atoms' places were set beforehand, with our DFT code, another plane-wave PAW code.", "dft": "Plane-wave PAW DFT in VASP 6.6.1, with a cutoff of 500 eV, the Γ point alone, Gaussian smearing of 0.01 eV and a dipole correction. Each gas is one molecule in a box, at the same cutoff. The PAW datasets are VASP's Br_GW, H_GW, O_GW_new and Y_sv, whose projectors are applied in real space on slabs. Structures were converged on r²SCAN+rVV10's own forces, to 0.03 eV/Å unless a doubt says otherwise, by our optimiser, in which a learned potential only chooses the next point. A few later relaxations took BFGS steps instead. Each energy is then a single point from a fresh start, with its total moment held at a whole number. Where a closed shell on a slab had orbitals that polarise easily, or a narrow gap, a start with opposed moments was tried too, and a triplet if that won, if the gap was narrow or, in r²SCAN+rVV10, if one atom had filled and empty levels close together. A molecule with a small gap was tried at other total moments. Other methods began from r²SCAN+rVV10's moments, and on a slab kept an open shell's total. The lowest state is given, and that search can miss a lower one. The values in HSE06-D3(BJ), rev-vdW-DF2 and RPBE are such single points on r²SCAN+rVV10's structures, and not those methods' own minima or saddles. RPBE has no dispersion term, so can put a state that dispersion binds, as it does a large adsorbed molecule, far too high. Short launches in RPBE start each run, seed its spins, and print the charges of r²SCAN+rVV10's orbitals, which they then hold still. Their energies and forces, of which VASP can warn, aren't used. HSE06's exact exchange is on VASP's coarser grid (PRECFOCK = Fast), which by an estimate puts about 1% of such cases off by 0.02 to 0.05 eV, or over 10% of a small value.", "search": "Paths were searched with the potential PET-MAD (PET-MAD-S 1.6, learned from r²SCAN without spin), with D3(BJ) added. From 4 choices of reacting atoms it relaxed 98 poses with the bonds half made, tried to climb from 4 of them to saddles, and drove the bonds from 26 other starts, and found 1 path. The choices were of these sorts: over two bonded atoms; over two atoms that aren't bonded. One of the lowest paths was then tried in DFT. Each saddle has a negative curvature in DFT, and was followed down on both sides. A lower path, or another reaction altogether, may exist. Any barrier between the gas and the path's start wasn't searched for in DFT. Beside those counts, a second search from 24 new starts, with another learned potential, offered DFT no further path. The lowest product was also sought by a second search, from new starts. DFT also relaxed an adsorbed form that was built from a like step's. That gave the adsorbed complex.", "zero_point_terms": "They are harmonic, from the vibrations of 19 atoms at and around the reacting bonds, with all the others held. DFT's are from central differences of 0.03 Å, which soften the turning of an X–H, so that a free H₂'s or HF's reads up to about 200i cm⁻¹. "}, "known_errors": ["This sort of step hasn't been checked against measurements. Where 17 saddles from the same search were set against experiments, mostly for small molecules on silicon and metals, r²SCAN+rVV10's energy from the gas was off by 0.38 eV on average (70% of their mean size), and too low in 16. These checks, and any counts of repeated searches, are from calculations in our DFT code, another code. The quickest 26 of 28 steps that were searched afresh in both codes had the same sort of outcome, though in one a search found only a part of the path. Their r²SCAN+rVV10 barriers and other energies differed by a mean 0.018 eV (under 2%), and by at most 0.05 eV but for two reaction energies (0.13 and 0.28 eV), whose searches probably found different products. The other 2 weren't compared.", "In a random 44 steps with a whole barrier, a harder search from another seed moved that by a mean 0.04 eV (3%), and lowered no highest saddle by over 0.05 eV, but in two it found only a barrier 0.3 or 0.5 eV (5 or 48%) higher. Of eight with a partial or stray path, it lowered one by 1.05 eV (75% of those barriers' mean). Of 11 with no barrier, it gave a saddle in one. ", "Energies are electronic ones, extrapolated to no smearing, with no zero-point, thermal or entropy terms and no spin–orbit coupling. They hold for this slab and coverage, and the slab's size wasn't varied for this case.", "A surface that earlier steps prepared may not be in its lowest form. "], "doubts": ["Some of these results are doubtful; see the notes after them."], "reacting_bonds": {"mechanism_searched": "The molecule's Br goes to Y. Its H goes to OH, which leaves as H₂O.", "site_and_mechanism": "over two bonded atoms", "bonds_to_form": ["Y95–Br123", "O118–H124"], "bonds_to_break": ["Br123–H124"], "bonds_free_to_break_or_stay": ["O118–Y95", "O118–Y100", "O118–Y103"]}, "outcome": "One saddle was found on the path.", "values": [{"quantity": "barrier", "definition": "The energy of the saddle less that of the adsorbed complex. The path itself starts 0.40 eV above the latter, and no barrier between those two was calculated.", "eV": {"r²SCAN+rVV10": 0.87, "HSE06-D3(BJ)": 0.82, "rev-vdW-DF2": 0.88, "RPBE": 0.8}, "agreement": "The slab's 3 methods with dispersion span 0.06 eV, or 7% of r²SCAN+rVV10's value.", "zero_point_term_to_add_eV": {"r²SCAN+rVV10": 0.01}}, {"quantity": "saddle's energy from the gas", "definition": "The energy of the saddle less that of the reactants apart. It's negative where the saddle lies below the gas's level.", "eV": {"r²SCAN+rVV10": 0.13, "HSE06-D3(BJ)": 0.05, "rev-vdW-DF2": 0.2, "RPBE": 0.62}, "agreement": "The slab's 3 methods with dispersion agree on the sign, and span 0.15 eV, or 115% of r²SCAN+rVV10's value. RPBE, without dispersion, has the same sign as r²SCAN+rVV10.", "zero_point_term_to_add_eV": {"r²SCAN+rVV10": 0.02}}, {"quantity": "reverse barrier", "definition": "The energy of the saddle less that of the path's end.", "eV": {"r²SCAN+rVV10": 1.16, "HSE06-D3(BJ)": 1.25, "rev-vdW-DF2": 1.07, "RPBE": 0.98}, "agreement": "The slab's 3 methods with dispersion span 0.18 eV, or 16% of r²SCAN+rVV10's value.", "zero_point_term_to_add_eV": {"r²SCAN+rVV10": -0.14}}, {"quantity": "adsorption energy", "definition": "The energy of the adsorbed complex less that of the reactants apart. It's negative where the gas binds, before it reacts. Only places near the reacting sites were searched.", "eV": {"r²SCAN+rVV10": -0.74, "HSE06-D3(BJ)": -0.77, "rev-vdW-DF2": -0.67, "RPBE": -0.18}, "agreement": "The slab's 3 methods with dispersion agree on the sign, and span 0.10 eV, or 14% of r²SCAN+rVV10's value. RPBE, without dispersion, has the same sign as r²SCAN+rVV10.", "zero_point_term_to_add_eV": {"r²SCAN+rVV10": 0.01}}, {"quantity": "reaction energy", "definition": "The energy of the products apart less that of the reactants apart. It's negative where the step releases energy. The surface after was relaxed from this path's end, and may not be in its lowest form.", "eV": {"r²SCAN+rVV10": -0.38, "HSE06-D3(BJ)": -0.59, "rev-vdW-DF2": -0.32, "RPBE": -0.2}, "agreement": "The slab's 3 methods with dispersion agree on the sign, and span 0.27 eV, or 71% of r²SCAN+rVV10's value. RPBE, without dispersion, has the same sign as r²SCAN+rVV10.", "zero_point_term_to_add_eV": {"r²SCAN+rVV10": 0.07}}, {"quantity": "reaction energy before anything leaves", "definition": "The energy of the path's end less that of the reactants apart.", "eV": {"r²SCAN+rVV10": -1.03, "HSE06-D3(BJ)": -1.2, "rev-vdW-DF2": -0.87, "RPBE": -0.36}, "agreement": "The slab's 3 methods with dispersion agree on the sign, and span 0.33 eV, or 32% of r²SCAN+rVV10's value. RPBE, without dispersion, has the same sign as r²SCAN+rVV10.", "zero_point_term_to_add_eV": {"r²SCAN+rVV10": 0.16}}, {"quantity": "desorption energy of what leaves", "definition": "The energy of the products apart less that of the path's end. It includes the surface's relaxation afterwards, and no barrier to it was searched for.", "eV": {"r²SCAN+rVV10": 0.65, "HSE06-D3(BJ)": 0.62, "rev-vdW-DF2": 0.55, "RPBE": 0.15}, "agreement": "The slab's 3 methods with dispersion agree on the sign, and span 0.10 eV, or 15% of r²SCAN+rVV10's value. RPBE, without dispersion, has the same sign as r²SCAN+rVV10.", "zero_point_term_to_add_eV": {"r²SCAN+rVV10": -0.09}}], "rate_constants": {"about": "log₁₀ of rates in s⁻¹ over one saddle at one site, by harmonic transition-state theory. Each takes its method's energies, and r²SCAN+rVV10's quantum vibrations of the atoms that the zero-point terms cover, with those under 50 cm⁻¹ raised to that. The spread is that of the methods with dispersion. It isn't the whole error, since tunnelling, other paths, anharmonic motion and the other atoms' entropy are left out. None is given where a barrier is too low for the theory, or from a molecule that the method binds by under 3kT. They haven't been checked against measurements, and aren't rates of growth or etching.", "tables": [{"of": "From the gas over the saddle. It's for a free site and an ideal gas at 1 Torr, and holds while adsorbed molecules mostly desorb again. None is given where they would mostly fill the site.", "rates": [{"celsius": 250, "log10_per_second": {"r²SCAN+rVV10": 1.2, "HSE06-D3(BJ)": 2.0, "rev-vdW-DF2": 0.5, "RPBE": -3.6}, "spread_in_decades": 1.5}, {"celsius": 600, "log10_per_second": {"r²SCAN+rVV10": 1.8, "HSE06-D3(BJ)": 2.3, "rev-vdW-DF2": 1.4, "RPBE": -1.0}, "spread_in_decades": 0.9}]}, {"of": "From the adsorbed complex over the saddle. The molecule can desorb instead, so this doesn't rank gases by how readily they react.", "rates": [{"celsius": 25, "log10_per_second": {"r²SCAN+rVV10": -2.3, "HSE06-D3(BJ)": -1.5, "rev-vdW-DF2": -2.5, "RPBE": -1.2}, "spread_in_decades": 1.0}, {"celsius": 250, "log10_per_second": {"r²SCAN+rVV10": 4.0, "HSE06-D3(BJ)": 4.5, "rev-vdW-DF2": 4.0, "RPBE": 4.7}, "spread_in_decades": 0.5}, {"celsius": 600, "log10_per_second": {"r²SCAN+rVV10": 7.4, "HSE06-D3(BJ)": 7.7, "rev-vdW-DF2": 7.4, "RPBE": null}, "spread_in_decades": 0.3}]}, {"of": "Backwards from the path's end over the saddle. The molecule can desorb instead, so this doesn't rank gases by how readily they react.", "rates": [{"celsius": 25, "log10_per_second": {"r²SCAN+rVV10": -5.0, "HSE06-D3(BJ)": -6.5, "rev-vdW-DF2": -3.4, "RPBE": null}, "spread_in_decades": 3.1}, {"celsius": 250, "log10_per_second": {"r²SCAN+rVV10": 2.4, "HSE06-D3(BJ)": 1.6, "rev-vdW-DF2": 3.3, "RPBE": null}, "spread_in_decades": 1.7}, {"celsius": 600, "log10_per_second": {"r²SCAN+rVV10": 6.4, "HSE06-D3(BJ)": 5.8, "rev-vdW-DF2": 6.9, "RPBE": null}, "spread_in_decades": 1.1}]}]}, "notes": ["A separate search over sites and conformers found no product of this equation alone that lies more than 0.05 eV below this path's."], "states": {"about": "All of these are r²SCAN+rVV10's, unless a key names another method. An atom's number is its place in the cell, and a bonded neighbour is any atom within about 1.3 times the sum of the covalent radii, which at a saddle can be a mere contact. Energies count from the surface before the step, with any arriving gas far away. An imaginary wavenumber is from DFT's curvature along a direction that the optimiser's model gave, so its size is roughly a lower limit. Stiff vibrations are the harmonic ones above 1300 cm⁻¹, of the atoms around the reacting bonds alone. A slab's gap and edges are those of the whole thin slab at its k-points, surface states and underside included, so they aren't the material's own. Where a molecule has no bound empty level, its LUMO is a state of its box. The dipole is the whole cell's, and is positive where its positive end is on top. Bader's charges are from VASP's smooth valence density, in basins that critic2 found, and in tests lay up to 0.23 e from those of our DFT code (about 6% of Si's, and 10% of H's). ", "in_order": [{"state": "the surface before the step", "is": "a minimum", "lengths_Å": {"O118–Y95": 2.39, "O118–Y100": 2.39, "O118–Y103": 2.42}, "stiff_vibrations_per_cm": [3811], "bonded_neighbours_Å": {"Y95": "O114 2.15, O117 2.21, O72 2.29, O85 2.34, O82 2.37, O118 2.39", "Y100": "O119 2.19, O120 2.20, O81 2.27, O83 2.34, O82 2.36, O118 2.39", "Y103": "O88 2.19, O115 2.21, O83 2.23, O85 2.25, O118 2.42, Br121 3.02", "O118": "H122 0.96, Y100 2.39, Y95 2.39, Y103 2.42"}, "bader_charges_e": {"Y95": 2.2, "Y100": 2.2, "Y103": 2.2, "O118": -1.44}, "gap_eV": {"r²SCAN+rVV10": 3.52, "HSE06-D3(BJ)": 4.38}, "band_edges_from_the_vacuum_eV": {"r²SCAN+rVV10": {"highest_filled": -5.81, "lowest_empty": -2.29}, "HSE06-D3(BJ)": {"highest_filled": -6.49, "lowest_empty": -2.11}}, "dipole_e_Å": -0.13}, {"state": "the arriving gas", "is": "a molecule of HBr", "lengths_Å": {"Br123–H124": 1.42}, "stiff_vibrations_per_cm": [2650], "bonded_neighbours_Å": {"Br123": "H124 1.42", "H124": "Br123 1.42"}, "bader_charges_e": {"Br123": -0.13, "H124": 0.13}, "homo_lumo_gap_eV": {"r²SCAN+rVV10": 6.77, "HSE06-D3(BJ)": 7.31}}, {"state": "the adsorbed complex", "is": "a minimum off the path, the lowest that was found with the gas whole, which may lie at another site", "energy_eV": -0.74, "lengths_Å": {"Br123–H124": 1.54, "Br123–Y96": 3.23, "H124–Br121": 1.99}, "stiff_vibrations_per_cm": [1547, 3810], "bonded_neighbours_Å": {"Y96": "O113 2.20, O70 2.23, O90 2.24, O92 2.24, O84 2.26, Br123 3.23", "Br121": "Y99 3.14, Y103 3.17, Y97 3.31", "Br123": "H124 1.54, Y96 3.23", "H124": "Br123 1.54"}, "bader_charges_e": {"Y96": 2.17, "Br121": -0.69, "Br123": -0.39, "H124": 0.26, "sum over the atoms from the gas": -0.14}, "gap_eV": {"r²SCAN+rVV10": 3.52, "HSE06-D3(BJ)": 4.38}, "dipole_e_Å": -0.12, "other_bonds_since_the_reactants": "Y96–Br123 formed"}, {"state": "the path's start", "is": "a minimum", "energy_eV": -0.34, "lengths_Å": {"Y95–Br123": 4.06, "O118–H124": 3.22, "Br123–H124": 1.45, "O118–Y95": 2.39, "O118–Y100": 2.37, "O118–Y103": 2.4}}, {"state": "the saddle", "is": "a saddle", "energy_eV": 0.13, "lengths_Å": {"Y95–Br123": 3.44, "O118–H124": 1.42, "Br123–H124": 1.56, "O118–Y95": 2.81, "O118–Y100": 2.44, "O118–Y103": 2.43}, "angles_deg": {"H124–Br123–Y95": 52, "O118–Y95–Br123": 56, "Br123–H124–O118": 177, "Y95–O118–H124": 73, "Y100–O118–H124": 136, "Y103–O118–H124": 122}, "stiff_vibrations_per_cm": [1364, 3697], "bonded_neighbours_Å": {"Y95": "O114 2.12, O117 2.17, O72 2.28, O85 2.32, O82 2.36, O118 2.81, Br123 3.44", "Y100": "O119 2.19, O120 2.19, O81 2.24, O82 2.32, O83 2.33, O118 2.44", "Y103": "O88 2.17, O115 2.19, O83 2.24, O85 2.25, O118 2.43, Br121 3.01", "O118": "H122 0.97, Y103 2.43, Y100 2.44, Y95 2.81", "Br123": "H124 1.56, Y95 3.44", "H124": "Br123 1.56"}, "bader_charges_e": {"Y95": 2.2, "Y100": 2.19, "Y103": 2.19, "O118": -1.37, "Br123": -0.46, "H124": 0.35}, "gap_eV": {"r²SCAN+rVV10": 3.53, "HSE06-D3(BJ)": 4.39}, "dipole_e_Å": -0.56}, {"state": "the path's end", "is": "a minimum", "energy_eV": -1.03, "lengths_Å": {"Y95–Br123": 2.97, "O118–H124": 0.97, "Br123–H124": 3.85, "O118–Y95": 6.82, "O118–Y100": 4.33, "O118–Y103": 4.29}, "stiff_vibrations_per_cm": [1597, 3411, 3758], "bonded_neighbours_Å": {"Y95": "O114 2.13, O117 2.18, O72 2.27, O85 2.33, O82 2.37, Br123 2.97", "Y100": "O119 2.17, O120 2.18, O81 2.23, O83 2.33, O82 2.34, Br123 2.93", "Y103": "O88 2.15, O115 2.19, O83 2.24, O85 2.25, Br123 2.95, Br121 3.03", "O118": "H124 0.97, H122 0.98, Y98 2.55", "Br123": "Y100 2.93, Y103 2.95, Y95 2.97", "H124": "O118 0.97"}, "bader_charges_e": {"Y95": 2.17, "Y100": 2.16, "Y103": 2.16, "O118": -1.33, "Br123": -0.76, "H124": 0.65}, "gap_eV": {"r²SCAN+rVV10": 3.53, "HSE06-D3(BJ)": 4.39}, "dipole_e_Å": -0.46, "other_bonds_since_the_reactants": "Y98–O118, Y100–Br123 and Y103–Br123 formed"}, {"state": "the surface after the step", "is": "a minimum", "lengths_Å": {"Y95–Br123": 2.95}, "bonded_neighbours_Å": {"Y95": "O114 2.13, O117 2.18, O72 2.27, O85 2.34, O82 2.37, Br123 2.95", "Y100": "O119 2.18, O120 2.19, O81 2.24, O83 2.34, O82 2.36, Br123 2.92", "Y103": "O88 2.15, O115 2.19, O83 2.24, O85 2.26, Br123 2.95, Br121 3.04", "Br123": "Y100 2.92, Y95 2.95, Y103 2.95"}, "bader_charges_e": {"Y95": 2.17, "Y100": 2.17, "Y103": 2.16, "Br123": -0.75}, "gap_eV": {"r²SCAN+rVV10": 3.52, "HSE06-D3(BJ)": 4.38}, "band_edges_from_the_vacuum_eV": {"r²SCAN+rVV10": {"highest_filled": -6.1, "lowest_empty": -2.58}, "HSE06-D3(BJ)": {"highest_filled": -6.77, "lowest_empty": -2.39}}, "dipole_e_Å": -0.44, "other_bonds_since_the_reactants": "Y100–Br123 and Y103–Br123 formed"}, {"state": "the leaving gas", "is": "a molecule of H₂O", "lengths_Å": {"O118–H124": 0.96}, "stiff_vibrations_per_cm": [1630, 3778, 3882], "bonded_neighbours_Å": {"O118": "H124 0.96, H122 0.96", "H124": "O118 0.96"}, "bader_charges_e": {"O118": -1.23, "H124": 0.62}, "homo_lumo_gap_eV": {"r²SCAN+rVV10": 7.2, "HSE06-D3(BJ)": 7.96}}]}, "structures": {"about": "Positions in Å of the reacting groups and the atoms that hold them, with the vacuum along +z. The minima and saddles are r²SCAN+rVV10's. The slab is periodic in its plane, so two bonded atoms may be printed a cell apart.", "the path's start": "O72 5.46 9.45 10.67; O81 9.17 14.02 11.96; O82 7.50 11.00 11.97; O83 5.69 13.83 12.03; O85 3.72 11.15 12.23; O88 2.02 13.75 12.34; Y95 5.61 9.93 12.91; Y98 5.84 16.06 13.01; Y100 7.55 13.02 13.19; Y103 3.93 13.17 13.22; O114 4.04 8.60 13.53; O115 3.87 15.31 13.74; O117 7.26 8.70 13.71; O118 5.72 11.92 14.23; O119 7.51 15.04 14.03; O120 9.26 11.92 14.02; Br121 2.03 11.79 15.17; H122 5.74 11.70 15.17; Br123 4.88 9.97 16.91; H124 3.70 10.59 16.36", "the saddle": "O72 5.46 9.44 10.69; O81 9.18 14.05 11.94; O82 7.46 11.01 11.99; O83 5.68 13.84 12.01; O85 3.78 11.16 12.28; O88 2.01 13.77 12.31; Y95 5.61 9.88 12.92; Y98 5.84 16.07 13.00; Y100 7.56 13.04 13.12; Y103 3.90 13.20 13.21; O114 4.04 8.57 13.45; O115 3.87 15.33 13.73; O117 7.27 8.68 13.64; O118 5.72 12.22 14.49; O119 7.50 15.02 14.03; O120 9.25 11.94 13.98; Br121 1.97 11.86 15.11; H122 5.93 12.80 15.24; Br123 5.39 9.92 16.35; H124 5.52 11.13 15.39", "the path's end": "O72 5.46 9.44 10.67; O81 9.19 14.03 11.94; O82 7.48 11.00 11.99; O83 5.68 13.82 12.10; O85 3.76 11.15 12.27; O88 2.01 13.77 12.31; Y95 5.61 9.86 12.89; Y98 5.84 16.08 13.13; Y100 7.61 13.03 13.15; Y103 3.86 13.18 13.23; O114 4.03 8.58 13.54; O115 3.83 15.31 13.77; O117 7.26 8.68 13.69; O118 5.86 16.07 15.68; O119 7.60 15.00 14.07; O120 9.30 11.93 13.98; Br121 1.90 11.85 15.11; H122 6.57 15.41 15.52; Br123 5.74 11.86 15.08; H124 5.04 15.58 15.77"}, "notes_on_the_results": {"doubts": ["In the adsorbed complex, from which the barrier counts, the gas is bonded to Y96 and not to the reacting site. It binds there by 0.74 eV in r²SCAN+rVV10, so much of that value may be its release, and not the reaction's own barrier."]}, "run_times": ["search for the lowest product with the learned potential PET-MAD and D3(BJ), 2 runs (122 to 124 atoms): 162 to 469 s each on 16 vCPUs (AMD EPYC, Intel Xeon).", "r²SCAN+rVV10 relaxation in VASP, with the learned potential PET-MAD choosing the steps (120 atoms): 1,203 s on 16 vCPUs (AMD EPYC).", "r²SCAN+rVV10 single point in VASP, after a rough start in RPBE, 16 runs (120 to 124 atoms): 392 to 904 s each on 32 vCPUs (AMD EPYC, Intel Xeon).", "r²SCAN+rVV10 relaxation of a molecule in VASP, with the learned potential PET-MAD choosing the steps, 2 runs (2 to 3 atoms): 61 to 77 s each on 8 vCPUs (AMD EPYC, Intel Xeon).", "r²SCAN+rVV10 single point of a molecule in VASP, after a rough start in RPBE, 2 runs (2 to 3 atoms): 80 to 95 s each on 8 vCPUs (AMD EPYC, Intel Xeon).", "r²SCAN+rVV10 relaxation in VASP, with the learned potential PET-MAD choosing the steps, 11 runs (121 to 124 atoms): 685 to 1,796 s each on 32 vCPUs (AMD EPYC, Intel Xeon).", "relaxations with the learned potential PET-MAD and D3(BJ), 2 runs (121 to 122 atoms): 123 to 178 s each on 8 vCPUs (AMD EPYC, Intel Xeon).", "search for the step's paths with the learned potential PET-MAD and D3(BJ) (124 atoms): 3,652 s on 16 vCPUs (Intel Xeon).", "starts for a second search with the learned potential PET-MAD and D3(BJ) (124 atoms): 319 s on 8 vCPUs (AMD EPYC).", "searches for saddles and their ends with a learned potential, and not DFT (124 atoms): 261 s on one shared H100.", "r²SCAN+rVV10 search for saddles and their ends in VASP, with the learned potential PET-MAD choosing the steps (124 atoms): 11,860 s on 32 vCPUs (Intel Xeon).", "r²SCAN+rVV10 relaxation in VASP, by BFGS steps (124 atoms): 3,626 s on 32 vCPUs (AMD EPYC).", "first guesses at the step's saddles with the learned potential PET-MAD and D3(BJ) (124 atoms): 209 s on 16 vCPUs (Intel Xeon).", "relaxations with a learned potential, and not DFT (121 atoms): 36 s on one shared H100.", "checks of the proposed structures with the learned potential PET-MAD and D3(BJ) (124 atoms): 26 s on 8 vCPUs (Intel Xeon).", "rev-vdW-DF2 single point of a molecule in VASP, after a rough start in RPBE, 2 runs (2 to 3 atoms): 24 to 32 s each on 8 vCPUs (AMD EPYC).", "RPBE single point of a molecule in VASP, after a rough start in RPBE, 2 runs (2 to 3 atoms): 15 s each on 8 vCPUs (AMD EPYC).", "HSE06-D3(BJ) single point of a molecule in VASP, after a rough start in RPBE, 2 runs (2 to 3 atoms): 23 to 24 s each on 8 vCPUs (AMD EPYC).", "rev-vdW-DF2 single point in VASP, after a rough start in RPBE, 5 runs (121 to 124 atoms): 526 to 2,455 s each on 16 vCPUs (AMD EPYC, Intel Xeon).", "RPBE single point in VASP, after a rough start in RPBE, 5 runs (121 to 124 atoms): 328 to 674 s each on 16 vCPUs (AMD EPYC, Intel Xeon).", "HSE06-D3(BJ) single point in VASP, after a rough start in RPBE, 5 runs (121 to 124 atoms): 1,813 to 3,589 s each on 32 vCPUs (AMD EPYC, Intel Xeon).", "r²SCAN+rVV10 force constants by finite differences in VASP, 5 runs (121 to 124 atoms): 13,374 to 25,718 s each on 32 vCPUs (AMD EPYC, Intel Xeon).", "r²SCAN+rVV10 force constants by finite differences in VASP, 2 runs (2 to 3 atoms): 238 to 304 s each on 8 vCPUs (AMD EPYC)."]}